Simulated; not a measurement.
{"title": "Ti dissolved in Ag", "series": ["Guests in Ag, on the host's site", "Ti in elemental metals, on the host's site"], "method": "Plane-wave PAW DFT in our DFT code, in a neutral periodic cell of the ideal crystal, of fixed size, at 0 K, with no zero-point energy or spin–orbit coupling. The learned potential PET-MAD-S 1.6 proposed starting structures, and gives none of the values. r²SCAN relaxed them with quicker settings: a 2×2×2 k-mesh, a smearing of 0.2 eV, coarser grids, larger cores for a host's late metals, and plane waves that fade out around 390 eV. r²SCAN's energies are single points at those structures, on a 6×6×6 mesh (interpolated from a coarser one) with that cutoff at 450 eV and a search for lower electronic and magnetic states, and are extrapolated from a smearing of 0.1 eV to none. PBEsol, RPBE and optB86b-vdW gave single points on the coarse mesh, with spin only where r²SCAN has moments and with those structures stretched to each one's own lattice, and take r²SCAN's correction for the mesh.", "definitions": "A solution energy is that of putting one guest atom in the crystal, and is positive where that costs energy. The guest comes from hexagonal close-packed Ti. A removed host atom joins the host. A relaxation volume is by how much the defect would swell a free crystal, from the cell's pressure. The strain energy is roughly what that swelling would take off the solution energy, and hasn't been taken off. A route's highest saddle includes the making of any vacancy, and so is its activation energy in equilibrium, along its easiest direction. Routes and sites that aren't listed aren't compared, and may be lower.", "known_errors": "These solution energies haven't been checked against measurements. In metals, solutes' activation energies by vacancies were on average 6% off the measured ones, and their differences 74%. That misses our mark for the differences. In tests, a final mesh 1.6 times as dense moved 9 solution energies by 0.03 eV on average (0.9% of their size, and 0.06 eV at most). Cells of twice the size moved 15 solution energies by 0.05 eV on average (1.4% of their size, and 0.19 eV at most). VASP in our DFT code's place moved 9 solution energies by 0.01 eV on average (0.3% of their size, and 0.03 eV at most).", "host": {"name": "Ag", "structure": "face-centred cubic", "space_group": "Fm-3m (225)", "r²SCAN lattice constants, Å": [4.105, 4.105, 4.105], "r²SCAN bulk modulus, GPa": 104, "supercell": "108 sites, at least 12.31 Å from their images"}, "sites": {"on the Ag site": {"solution energy, eV": {"r²SCAN": 0.64, "PBEsol": 0.16, "RPBE": 0.67, "optB86b-vdW": 0.44}, "agreement": "r²SCAN, PBEsol, RPBE and optB86b-vdW put it from 0.16 to 0.67 eV, a spread of 80% of r²SCAN's value.", "in r²SCAN": {"guest's nearest atoms' distances, Å": {"Ag": [2.9, 2.9, 2.9, 2.9, 2.9, 2.9, 2.9, 2.9, 2.9, 2.9, 2.9, 2.9]}, "guest's Bader charge, e": 1.33, "guest's Bader volume, Å³": 11.8, "guest's moment, μB": 1.41, "relaxation volume, Å³": 0.4, "guest's moment in the other methods, μB": {"PBEsol": 0.0, "RPBE": 1.22, "optB86b-vdW": 0.73}, "those distances in the perfect crystal, Å": {"Ag": [2.9, 2.9, 2.9, 2.9, 2.9, 2.9, 2.9, 2.9, 2.9, 2.9, 2.9, 2.9]}, "guest's distance from the site, Å": 0.0, "largest move of a host atom, Å": 0.01, "strain energy of the fixed cell, eV": 0.0, "atoms around the guest (x y z from it, Å)": "Ag 0.00 2.05 2.05; Ag -2.05 0.00 2.05; Ag -2.05 -2.05 0.00; Ag 2.05 2.05 0.00; Ag 0.00 -2.05 -2.05; Ag 2.05 0.00 -2.05; Ag 0.00 2.05 -2.05; Ag 2.05 0.00 2.05; Ag 0.00 -2.05 2.05; Ag -2.05 2.05 0.00; Ag 2.05 -2.05 0.00; Ag -2.05 0.00 -2.05"}}}, "compared": {"each route's highest saddle over the guest on its lowest site, eV": {"by vacancies": {"r²SCAN": 1.55, "PBEsol": 1.99, "RPBE": 1.4, "optB86b-vdW": 1.83}}}, "run_times": ["r²SCAN relaxation of the perfect supercell, in our DFT code (108 atoms): 87 s on 16 vCPUs (AMD EPYC).", "r²SCAN single points at the full cutoff, on the fine mesh with a search for lower electronic states, and on the coarse mesh, in our DFT code, 2 runs (108 atoms): 44 to 53 s each on one H100.", "single points in PBEsol, RPBE, optB86b-vdW, in our DFT code, 2 runs (108 atoms): 12 to 35 s each on one H100.", "relaxations of a reference crystal or molecule in each functional, in our DFT code, 4 runs (1 to 2 atoms): 7 to 16 s each on 8 vCPUs (AMD EPYC, Intel Xeon).", "a search for single sites' forms with the learned potential PET-MAD-S 1.6, which only proposes structures (108 atoms): 63 s on 4 vCPUs (AMD EPYC).", "r²SCAN relaxations of one site, in our DFT code (108 atoms): 577 s on 8 vCPUs (AMD EPYC 9755)."]}